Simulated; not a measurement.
{"formula": "Nd2Pd3Ge5", "space_group": "Ibam", "property": "relaxed structure and formation energy", "method": {"name": "r²SCAN", "program": "our DFT code", "known_error": "On compounds of trivalent lanthanides with 4f in the core in our tests, it missed measured volumes by 1.5% and five formation enthalpies by 0.1 eV per atom on average. Its competing phases and elements may have used any of our builds. Put on one zero, their energies agreed within 0.13 meV per atom in nine of ten, but about one magnetic run in fifty ended in another state."}, "notes": ["A learned potential took the relaxation's first steps, and DFT finished it. No distortion of lower symmetry was looked for, except any that an order of spins or orbitals brings, so the crystal may be unstable against one.", "The hull is built from a list of measured and predicted phases of these elements, in the same method. Most of those were relaxed by a learned potential and then loosely by DFT, which in a few left the potential's cell as it was.", "The states at the Fermi level are averaged over about 0.1 eV.", "A label such as Pd1 counts that element's sites, in the structure's order.", "The formation energy is relative to double hcp Nd, fcc Pd (ferromagnetic in r²SCAN, unlike the real metal; the moments lower that metal by about 10 meV per Pd atom) and diamond Ge.", "Our list of phases has no other structure of this formula, so none was compared.", "Nd is calculated as trivalent, with its 4f electrons held in the core, so their moment and levels are left out. Its PAW file is pslibrary's, regenerated with an added f projector that was set by agreement with VASP.", "Holding 4f in the core leaves false steps in formation energy from one lanthanide to the next. The energy above the hull mostly cancels these steps. A frozen 4f shell overstates the lanthanides' contraction."], "structure": {"cell": {"a": 10.181, "b": 12.064, "c": 6.205}, "sites": [["Nd", "8j", 0.2324, 0.3704, 0], ["Pd", "4a", 0, 0, 0.25], ["Pd", "8j", 0.1084, 0.6399, 0], ["Ge", "4b", 0.5, 0, 0.25], ["Ge", "8g", 0, 0.2251, 0.25], ["Ge", "8j", 0.155, 0.1068, 0]], "relaxed_in": "r²SCAN", "before_relaxation": {"source": "a calculated one from the Open Quantum Materials Database", "space_group": "Ibam", "cell": {"a": 10.292, "b": 12.153, "c": 6.241}, "sites": [["Nd", "8j", 0.2322, 0.3708, 0], ["Pd", "4a", 0, 0, 0.25], ["Pd", "8j", 0.1097, 0.6394, 0], ["Ge", "4b", 0.5, 0, 0.25], ["Ge", "8g", 0, 0.2262, 0.25], ["Ge", "8j", 0.1548, 0.1071, 0]]}}, "values": {"formation_energy_eV_per_atom": -0.778, "energy_above_hull_meV_per_atom": 0, "band_gap_eV": 0.0, "states_at_fermi_level_per_eV_per_atom": 0.29, "unenhanced_sommerfeld_coefficient_mJ_per_K2_per_mol_of_atoms": 0.69, "density_g_per_cm3": 8.46, "volume_Å3_per_atom": 19.05, "magnetic_order_without_4f_moments": "none", "dimensions_of_bonding": 3, "is_polar": false, "nearest_neighbours_Å": {"Pd–Ge": 2.44, "Nd–Ge": 3.07}, "neighbours": {"Nd": "10 Ge at 3.07 to 3.34 Å and 7 Pd at 3.22 to 3.50 Å", "Pd1": "6 Ge (4 at 2.56 and 2 at 2.72 Å), 2 Pd at 3.10 Å and 4 Nd at 3.50 Å", "Pd2": "5 Ge (1 at 2.44, 2 at 2.51 and 2 at 2.54 Å) and 5 Nd at 3.22 to 3.49 Å", "Ge1": "4 Pd at 2.54 Å, 2 Ge at 3.10 Å and 4 Nd at 3.23 Å", "Ge2": "3 Pd (2 at 2.51 and 1 at 2.72 Å), 2 Ge at 2.63 Å and 4 Nd (2 at 3.33 and 2 at 3.34 Å) [3 more Ge at 3.10 to 3.32 Å]", "Ge3": "3 Pd (1 at 2.44 and 2 at 2.56 Å), 2 Ge at 2.63 Å and 4 Nd (1 at 3.07, 1 at 3.28 and 2 at 3.32 Å)"}, "lowest_mixture_of_other_formulas": [{"formula": "NdPd2Ge2", "space_group": "I4/mmm", "share_of_atoms": 0.667, "formation_energy_eV_per_atom": -0.874, "structure_is_from": "the Materials Project"}, {"formula": "Nd2PdGe6", "space_group": "Cmce", "share_of_atoms": 0.3, "formation_energy_eV_per_atom": -0.64, "structure_is_by_analogy": true}, {"formula": "Ge", "share_of_atoms": 0.033}], "energy_above_that_mixture_meV_per_atom": -4}, "measured": ["Measured: density 8.601 g/cm³ (U2Co3Si5 type, single crystal, X-ray density, single-crystal X-ray diffraction)."], "notes_on_the_results": {"notes": ["The relaxed crystal is itself among the listed phases, one built by analogy with a form of Sm₂Pd₃Ge₅.", "No lower state came from starting with parallel spins.", "Its electrons could fill whole bands, but these overlap the next by at least 0.70 eV."]}, "run_times": {"relaxation_and_ground_state": ["The learned potential PET-OMat, first guess at the structure, which DFT may not use (20 atoms): 8 s on 4 vCPUs (Intel Xeon).", "Our DFT code, r²SCAN single point, 2 runs (20 atoms): 21 s (96 k-points, light settings) and 25 s (24 k-points, spin-polarised) on 4 vCPUs (AMD EPYC).", "Our DFT code, r²SCAN single point, 3 runs (20 atoms): from 12 s (96 k-points, spin-polarised, light settings) to 19 s (256 k-points) on 16 vCPUs (AMD EPYC), summing to 45 s.", "Our DFT code, r²SCAN relaxation (20 atoms, 96 k-points, 5 steps): 19 s on 16 vCPUs (AMD EPYC).", "Our DFT code, r²SCAN single point with band energies, 3 runs (20 atoms, 144 k-points): from 20 s (bands at 22 k-points) to 23 s (bands at 122 k-points) on 16 vCPUs (AMD EPYC), summing to 64 s.", "Together these used 38 vCPU-minutes."]}}